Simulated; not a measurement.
{"formula": "LaMgAu4Al2", "space_group": "R-3m", "property": "relaxed structure and formation energy", "method": {"name": "r²SCAN", "program": "our DFT code", "known_error": "On alloys and other crystals with few anions or none in our tests, it missed measured formation enthalpies by 0.05 eV per atom and volumes by 1.5% on average. Its competing phases and elements may have used any of our builds. Put on one zero, their energies agreed within 0.13 meV per atom in nine of ten, but about one magnetic run in fifty ended in another state."}, "notes": ["A learned potential took the relaxation's first steps, and DFT finished it. No distortion of lower symmetry was looked for, except any that an order of spins or orbitals brings, so the crystal may be unstable against one.", "The values with spin–orbit coupling rest on a further run, with no atom moved. All the others leave it out. In our tests on six compounds, our DFT code and VASP differed by 0.01 eV per atom on average in the coupling's effect on the formation energy.", "The hull is built from a list of measured and predicted phases of these elements, in the same method. Most of those were relaxed by a learned potential and then loosely by DFT, which in a few left the potential's cell as it was.", "In our tests the cohesive energies of 22 transition metals missed by 0.4 eV per atom on average, and a compound carries its elements' errors in proportion.", "The states at the Fermi level are averaged over about 0.1 eV.", "A label such as Au1 counts that element's sites, in the structure's order.", "The formation energy is relative to double hcp La, hcp Mg, fcc Au and fcc Al.", "Our list of phases has no other structure of this formula, so none was compared."], "values": {"formation_energy_eV_per_atom": -0.652, "energy_above_hull_meV_per_atom": 77, "cohesive_energy_eV_per_atom": 3.97, "band_gap_eV": 0.0, "states_at_fermi_level_per_eV_per_atom": 0.41, "unenhanced_sommerfeld_coefficient_mJ_per_K2_per_mol_of_atoms": 0.96, "density_g_per_cm3": 10.63, "volume_Å3_per_atom": 19.63, "magnetic_order": "none", "formation_energy_with_spin_orbit_eV_per_atom": -0.67, "band_gap_with_spin_orbit_eV": 0.0, "states_at_fermi_level_with_spin_orbit_per_eV_per_atom": 0.4, "dimensions_of_bonding": 3, "is_polar": false, "nearest_neighbours_Å": {"Au–Al": 2.7, "Mg–Au": 2.73, "La–Au": 3.15}, "neighbours": {"La": "8 Au (6 at 3.15 and 2 at 3.61 Å) and 6 Al at 3.67 Å", "Mg": "8 Au (2 at 2.73 and 6 at 2.74 Å) and 6 Al at 3.23 Å", "Au1": "3 Mg at 2.74 Å, 4 Al (3 at 2.77 and 1 at 2.88 Å), 6 Au (3 at 3.14 and 3 at 3.19 Å) and 1 La at 3.61 Å", "Au2": "3 Al at 2.70 Å, 1 Mg at 2.73 Å, 3 Au at 3.14 Å and 3 La at 3.15 Å", "Al": "7 Au (3 at 2.70, 3 at 2.77 and 1 at 2.88 Å), 3 Mg at 3.23 Å and 3 La at 3.67 Å"}, "lowest_mixture_of_other_formulas": [{"formula": "LaAu3Al2", "space_group": "Pnma", "share_of_atoms": 0.75, "formation_energy_eV_per_atom": -0.769, "structure_is_by_analogy": true}, {"formula": "MgAu", "space_group": "Pm-3m", "share_of_atoms": 0.25, "formation_energy_eV_per_atom": -0.61, "structure_is_from": "the Materials Project"}], "energy_above_that_mixture_meV_per_atom": 77}, "structure": {"cell": {"a": 4.466, "c": 27.277}, "sites": [["La", "3a", 0, 0, 0], ["Mg", "3b", 0, 0, 0.5], ["Au", "6c", 0, 0, 0.1322], ["Au", "6c", 0, 0, 0.3999], ["Al", "6c", 0, 0, 0.2378]], "relaxed_in": "r²SCAN", "before_relaxation": {"source": "a calculated one from the Alexandria database", "space_group": "R-3m", "cell": {"a": 4.504, "c": 27.34}, "sites": [["La", "3a", 0, 0, 0], ["Mg", "3b", 0, 0, 0.5], ["Au", "6c", 0, 0, 0.133], ["Au", "6c", 0, 0, 0.3987], ["Al", "6c", 0, 0, 0.2391]]}}, "notes_on_the_results": {"notes": ["No lower state came from starting with parallel spins."]}, "run_times": {"relaxation_and_ground_state": ["The learned potential PET-MAD, first guess at the structure, which DFT may not use (8 atoms): 15 s on 4 vCPUs (Intel Xeon).", "Our DFT code, r²SCAN single point, 5 runs (8 atoms): from 7 s (256 k-points, light settings) to 15 s (722 k-points) on 4 vCPUs, summing to 52 s.", "Our DFT code, r²SCAN relaxation, 2 runs (8 atoms): 12 s (722 k-points, 4 steps) and 20 s (338 k-points, 6 steps) on 16 vCPUs (AMD EPYC).", "Our DFT code, r²SCAN single point with band energies (8 atoms, 338 k-points, bands at 156 k-points): 10 s on 16 vCPUs (AMD EPYC).", "Our DFT code, r²SCAN single point with density of states (8 atoms, 196 k-points, 1,568-point k-mesh for the density of states): 8 s on 16 vCPUs (AMD EPYC).", "Our DFT code, r²SCAN+SOC single point with density of states (8 atoms, 196 k-points, 1,568-point k-mesh for the density of states): 17 s on 16 vCPUs (AMD EPYC).", "Together these used 22 vCPU-minutes."]}}